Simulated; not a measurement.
{"formula": "Hf6IrBi2", "space_group": "P-62m", "property": "optical response and colour of a metal", "method": {"name": "r²SCAN", "program": "dft", "known_error": "In our tests on 21 metals, its reflectance near 633 nm missed the measured one by 4 percentage points in the median, but by 19 to 28 in copper, TiN and AuAl₂, and in an earlier test by 38 in VN."}, "notes": ["The spectrum is that of independent particles, without local fields or spin–orbit coupling. The free electrons' damping isn't calculated, but taken as 0.1 eV. The transitions between bands are smeared by 0.1 eV, and their lifetimes, which would smooth peaks and dips, are left out.", "A reflectance is a flat surface's at normal incidence, and the colour is that of its mirror reflection in daylight. They and ε are means over polarisations. The film is free-standing and has that mean ε, and the sunlight is AM1.5G. The sphere is far smaller than the wavelength, and a value for a range is a mean over photon energy.", "The lowest plasmon is taken as the first energy at which ε₁ rises through zero with an ε₂ under 2, or under 5 if that zero is sharp. The strongest peak of energy loss can lie far higher. Over 8 eV ε₁ often grazes zero, so the plasmon can be many eV wide, and another zero could have counted. Its energy hasn't been tested against measurement."], "values": {"unscreened_plasma_energy_of_free_electrons_eV": 3.47, "least_unscreened_plasma_energy_over_polarisations_eV": 1.86, "polarisation_of_plasmon_and_onset": "along c", "lowest_plasmon_eV": 17.88, "interband_onset_eV": null, "reflectance_percent": {"450 nm": 51, "550 nm": 54, "633 nm": 56, "650 nm": 56}, "permittivity_at_633_nm": {"ε1": 2.3, "ε2": 25}, "interband_ε2": {"0.5 eV": 42, "0.75 eV": 35, "1 eV": 27, "1.25 eV": 26, "1.5 eV": 27, "2 eV": 24, "3 eV": 14, "5 eV": 13}, "colour_CIELAB": {"L*": 78, "a*": 1, "b*": 4, "C*": 4}, "sunlight_absorbed_by_an_opaque_piece_percent": 45, "daylight_through_a_10_nm_film_percent": 21, "width_of_hyperbolic_range_eV": 0.0, "absorption_of_a_small_sphere_in_water_um2_per_um3": {"400 to 700 nm": 13, "700 to 1350 nm": 4.5}, "mean_interband_ε2_from_800_to_2500_nm": 31}, "structure": {"cell": {"a": 7.893, "c": 3.648}, "sites": [["Hf", "3f", 0.3936, 0, 0], ["Hf", "3g", 0.7546, 0, 0.5], ["Ir", "1a", 0, 0, 0], ["Bi", "2d", "1/3", "2/3", 0.5]], "relaxed_in": "r²SCAN", "starting_structure": "a calculated one from the Open Quantum Materials Database"}, "ground_state": {"method": "r²SCAN", "program": "dft", "energy_above_hull_meV_per_atom": 0, "magnetic_order": "none"}, "notes_on_the_results": {"notes": ["The free electrons' plasma energy is 3.47 eV (1.9 across c and 5.4 along c). The plasmon is given for light polarised along c, where the crystal conducts best. That polarisation's ε₁ first rises through zero at 1.16 eV, but with an ε₂ of 25 that is too damped to count as a plasmon. The lowest zero that is sharp, or has little loss, is the plasmon at 17.88 eV.", "For light polarised along c, the ε₂ of the transitions between bands is already over 1 at 0.3 eV, the lowest energy that is looked at, so no onset is given. A clear window, in which it stays under 1 just above the plasmon, is looked for only where the plasmon lies under 5 eV.", "At 633 nm, by axis, ε is 3.8 + 25i across c and −0.60 + 26i along c. Depending on the polarisation, it reflects 55% across c and 58% along c, a contrast of 3 points.", "The absorption of a small sphere of it in water has no strong, clear peak between 0.5 and 5 eV, but rises to 41 μm² per μm³ by 5 eV. The sphere's plasmon needs ε₁ near −3.5 and a small ε₂.", "From 1.92 eV to 3.27 eV, ε₁ is negative for one polarisation and positive for another, and that is the widest of several such stretches. But to count as hyperbolic it has to be larger in size than ε₂ in both, and no such range is 0.05 eV wide. Within that stretch it comes nearest at 2.44 eV, where ε is 4.2 + 18i across c and −3.9 + 16i along c."]}, "run_times": {"this_property": ["r²SCAN single point with independent-particle optics (9 atoms, 432 k-points, 195 bands, k·p interpolation between the k-points): 2.4 min on 4 vCPUs (AMD EPYC)."]}}